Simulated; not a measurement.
{"material": "Mg2Ir5GeB2", "space_group": "P4/mbm (127)", "method": "Plane-wave PAW DFT in our DFT code, on a perfect, fully ordered crystal, which may really be disordered, or stable only at another pressure or temperature. The main method, r²SCAN, relaxed it at 0 K within its space group, and searched its primitive cell for a lower electronic or magnetic state. Its Fermi surface is in r²SCAN, PBEsol, LAK (the meta-GGA of Lebeda, Aschebrock and Kümmel), HSE06 and r²SCAN with spin–orbit coupling, all from that structure and any moments, with no further search. Spin–orbit coupling is left out unless it's named. The interpolated bands were cut into sheets at a row of energies, for a thermal mean at 295 K, and Chambers's formula was summed over the electrons' semiclassical orbits on them, without magnetic breakdown. Except in any section on phonons, the scattering isn't calculated. Every state is assumed to have either the same mean free path λ or the same relaxation time, whose size then cancels from the weak-field Hall coefficient. In PBEsol, LAK, HSE06 and r²SCAN with spin–orbit coupling the sheets are the program's coarser ones, since the run with the usual ones failed. The Hall tensors for assumed scattering in PBEsol, LAK, HSE06 and r²SCAN with spin–orbit coupling, at 295 K, and any bands' parts of them, come instead from further runs, in which our own code summed the weak-field limit of Chambers's formula over the sheets' triangles, with no orbits. Those sheets were cut at the usual accuracy.", "definitions": "The Hall tensor R is that of E = (R B) × J, and is negative for electrons. Its mean is a third of its trace. The Hall density is 1/|eR|, from that mean, and counts the carriers only for a single round pocket. ρλ is the resistivity times an equal path, and its mean is that of the mean conductivity. The Hall mobility is the size of the mean R over the mean resistivity, so in an anisotropic metal it mixes directions. It's left out where the anisotropy is extreme, or puts it above the mobility for every choice of axes. The ballistic conductance is per area of the named plane. x lies along a, y in the plane of a and b, and z at right angles to both.", "tests": "Our tests, as shares of a Hall tensor's largest component (or of 0.5e-10 m³/C, if that is more), for assumed scattering: in the main method, finer meshes and sheets moved about 4,000 metals' tensors at 0 K by a median 0.3%, about one in 100 by over 10%, and the worst by 56%. Our own sum over the triangles stands in for the orbits where the usual sheets failed, where ρλ differs over tenfold between directions, or where the tensors at 0 and 295 K lie very far apart. In PBEsol, VASP with BoltzTraP2 repeated 131 cells of up to 8 atoms within a median 2.5% for equal paths and 5% for equal times, though a tenth were over about 20% off, and the worst 73%. The finer settings moved the mean transverse magnetoresistance at 100 T nm by a median 0.3% of itself and up to 20%, where it's over 0.001%. HSE06's k-mesh is twice as coarse as the others', and neither it nor the phonons' meshes were tested.", "lab_check": "Our Hall coefficients missed their lab check, which was fixed beforehand for equal paths. In 15 nonmagnetic compounds at room temperature, two of them silicides and none an aluminide, the main method's differed from the measured ones by a median 59%, with one sign wrong, and 5 of 14 elements' signs were wrong too. For equal times the compounds' differed by 57%, with no sign wrong. With the phonons' own scattering they differed by 39%, with no sign wrong, in the 14 that gave a value. Most of the measurements are of films or were read off figures, and three doubtful ones were left out. Other studies of three of our worst misses, which we looked for only afterwards, differ from those used by up to tenfold and lie nearer to ours, so these figures may overstate our errors up to twofold.", "series": ["Crystals in P4/mbm with 4 B, 2+8 Ir, 4 Mg and 2 X in the primitive cell: Hall coefficients"], "doubts": ["Some of these results are doubtful; see the notes after them."], "with_the_phonons'_scattering": "Its phonons weren't calculated, so its stability is unchecked too.", "Hall_coefficient_at_295_K_for_assumed_scattering_1e-10_m3_C": {"r²SCAN": {"equal_mean_free_paths": {"field along a": 3.87, "field along c": -5.12, "mean": 0.875}, "equal_relaxation_times": {"field along a": 3.05, "field along c": 5.71, "mean": 3.93}}, "PBEsol": {"equal_mean_free_paths": {"field along a": 2.89, "field along c": -6.45, "mean": -0.226}, "equal_relaxation_times": {"field along a": 3.11, "field along c": 5.86, "mean": 4.03}}, "LAK": {"equal_mean_free_paths": {"field along a": 3.8, "field along c": -2.01, "mean": 1.87}, "equal_relaxation_times": {"field along a": 2.82, "field along c": 7.22, "mean": 4.29}}, "HSE06": {"equal_mean_free_paths": {"field along a": 3.78, "field along c": 0.415, "mean": 2.66}, "equal_relaxation_times": {"field along a": 3.12, "field along c": 8.93, "mean": 5.06}}, "r²SCAN with spin–orbit coupling": {"equal_mean_free_paths": {"field along a": 3.98, "field along c": -2.02, "mean": 1.98}, "equal_relaxation_times": {"field along a": 3.07, "field along c": 12.6, "mean": 6.24}}}, "its_mean_for_equal_paths": {"sign": "The methods disagree on its sign.", "range_across_methods_1e-10_m3_C": 2.89, "as_percent_of_their_mean_size": 190.0, "equal_times_give_the_opposite_sign_in": ["PBEsol"]}, "from_that_mean": {"r²SCAN": {"sign": "as of holes", "Hall_density_1e22_per_cm3": 7.13, "Hall_density_per_atom": 0.922, "Hall_mobility_for_each_nm_of_path_cm2_V_s": 0.327}, "LAK": {"sign": "as of holes", "Hall_density_1e22_per_cm3": 3.34, "Hall_density_per_atom": 0.432, "Hall_mobility_for_each_nm_of_path_cm2_V_s": 0.699}, "HSE06": {"sign": "as of holes", "Hall_density_1e22_per_cm3": 2.35, "Hall_density_per_atom": 0.304, "Hall_mobility_for_each_nm_of_path_cm2_V_s": 0.976}, "r²SCAN with spin–orbit coupling": {"sign": "as of holes", "Hall_density_1e22_per_cm3": 3.15, "Hall_density_per_atom": 0.407, "Hall_mobility_for_each_nm_of_path_cm2_V_s": 0.673}}, "by_band_in_r²SCAN_for_equal_paths": {"about": "The bands near the Fermi level, upwards in energy, but for those with next to no part. Two that a screw axis sticks together on a face of the zone count as one.", "bands": [{"percent_of_the_conductivity": 7.9, "part_of_the_mean_Hall_coefficient_1e-10_m3_C": 3.15}, {"percent_of_the_conductivity": 41.3, "part_of_the_mean_Hall_coefficient_1e-10_m3_C": -0.472}, {"percent_of_the_conductivity": 50.8, "part_of_the_mean_Hall_coefficient_1e-10_m3_C": -1.81}]}, "magnetoresistance": {"about": "The rise of the resistivity in a field, in % and to no finer than 0.001, for equal paths. It depends only on the field times the path. A mean is over fields and currents along x, y and z. These values have no lab check.", "transverse_mean": {"r²SCAN": {"100 T nm": 3.7, "1000 T nm": 85.0}, "PBEsol": {"100 T nm": 3.8, "1000 T nm": 89.0}, "LAK": {"100 T nm": 3.6, "1000 T nm": 84.0}, "HSE06": {"100 T nm": 3.6, "1000 T nm": 82.0}, "r²SCAN with spin–orbit coupling": {"100 T nm": 4.4, "1000 T nm": 120.0}}, "longitudinal_mean": {"r²SCAN": {"100 T nm": 2.5, "1000 T nm": 46.0}, "PBEsol": {"100 T nm": 2.4, "1000 T nm": 44.0}, "LAK": {"100 T nm": 2.4, "1000 T nm": 45.0}, "HSE06": {"100 T nm": 2.5, "1000 T nm": 45.0}, "r²SCAN with spin–orbit coupling": {"100 T nm": 2.1, "1000 T nm": 35.0}}, "in_r²SCAN_at_100_T_nm": {"field along x": {"current along x": 3.6, "current along y": 5.7, "current along z": 0.85}, "field along y": {"current along x": 5.7, "current along y": 3.6, "current along z": 0.85}, "field along z": {"current along x": 4.6, "current along y": 4.6, "current along z": 0.19}}}, "Fermi_surface": {"r²SCAN": {"rho_lambda_1e-16_ohm_m2": {"along a": 37.3, "along c": 17.1, "mean": 26.8}, "mean_speed_1e5_m_s": 8.23, "ballistic_conductance_1e15_S_m2": {"(001)": 0.365, "(100)": 0.215, "(110)": 0.204, "(101)": 0.355, "(111)": 0.347}}, "PBEsol": {"rho_lambda_1e-16_ohm_m2": {"along a": 35.9, "along c": 17.0, "mean": 26.2}, "mean_speed_1e5_m_s": 7.57, "ballistic_conductance_1e15_S_m2": {"(001)": 0.37, "(100)": 0.223, "(110)": 0.212, "(101)": 0.36, "(111)": 0.352}}, "LAK": {"rho_lambda_1e-16_ohm_m2": {"along a": 37.8, "along c": 16.8, "mean": 26.7}, "mean_speed_1e5_m_s": 8.48, "ballistic_conductance_1e15_S_m2": {"(001)": 0.368, "(100)": 0.212, "(110)": 0.201, "(101)": 0.359, "(111)": 0.351}}, "HSE06": {"rho_lambda_1e-16_ohm_m2": {"along a": 39.4, "along c": 16.8, "mean": 27.2}, "mean_speed_1e5_m_s": 9.49, "ballistic_conductance_1e15_S_m2": {"(001)": 0.367, "(100)": 0.207, "(110)": 0.198, "(101)": 0.357, "(111)": 0.349}}, "r²SCAN with spin–orbit coupling": {"rho_lambda_1e-16_ohm_m2": {"along a": 45.0, "along c": 17.4, "mean": 29.4}, "mean_speed_1e5_m_s": 6.81, "ballistic_conductance_1e15_S_m2": {"(001)": 0.357, "(100)": 0.188, "(110)": 0.186, "(101)": 0.343, "(111)": 0.333}}}, "at_0_K": {"Hall_coefficient_1e-10_m3_C": {"r²SCAN": {"equal_mean_free_paths": {"field along a": 3.85, "field along c": -12.0, "mean": -1.45}, "equal_relaxation_times": {"field along a": 3.06, "field along c": 2.75, "mean": 2.95}}}, "largest_change_of_a_component_with_finer_meshes_and_sheets_in_r²SCAN": {"equal_mean_free_paths": {"1e-10_m3_C": 0.052, "percent_of_the_largest_component": 0.4}, "equal_relaxation_times": {"1e-10_m3_C": 0.063, "percent_of_the_largest_component": 2.1}}}, "copper_calculated_likewise": {"Hall_coefficient_at_295_K_1e-10_m3_C": {"with_the_phonons'_scattering": {"r²SCAN": -0.399, "PBEsol": -0.389, "RPBE": -0.477}, "equal_mean_free_paths": {"r²SCAN": -0.357, "PBEsol": -0.358, "LAK": -0.35, "HSE06": -0.375}, "equal_relaxation_times": {"r²SCAN": -0.452, "PBEsol": -0.453, "LAK": -0.444, "HSE06": -0.472}}, "transverse_magnetoresistance_at_100_T_nm_percent": {"r²SCAN": 0.027, "PBEsol": 0.027, "LAK": 0.027, "HSE06": 0.028}}, "structure_in_r²SCAN": {"conventional_cell": {"lengths_A": [9.4066, 9.4066, 2.9202], "angles_deg": [90.0, 90.0, 90.0]}, "primitive_vectors_A": [[9.4066, 0.0, 0.0], [0.0, 9.4066, 0.0], [0.0, 0.0, 2.9202]], "fractional_sites": [["Mg", 0.1751, 0.6751, 0.0], ["Mg", 0.8249, 0.3249, 0.0], ["Mg", 0.3249, 0.1751, 0.0], ["Mg", 0.6751, 0.8249, 0.0], ["Ir", 0.0, 0.5, 0.5], ["Ir", 0.5, 0.0, 0.5], ["Ir", 0.0726, 0.2131, 0.5], ["Ir", 0.9274, 0.7869, 0.5], ["Ir", 0.7869, 0.0726, 0.5], ["Ir", 0.2131, 0.9274, 0.5], ["Ir", 0.4274, 0.7131, 0.5], ["Ir", 0.5726, 0.2869, 0.5], ["Ir", 0.7131, 0.5726, 0.5], ["Ir", 0.2869, 0.4274, 0.5], ["Ge", 0.0, 0.0, 0.0], ["Ge", 0.5, 0.5, 0.0], ["B", 0.3749, 0.8749, 0.0], ["B", 0.6251, 0.1251, 0.0], ["B", 0.1251, 0.3749, 0.0], ["B", 0.8749, 0.6251, 0.0]]}, "notes_on_the_results": {"doubts": ["In HSE06 the program warned of a possible lower state, with a gap or unpaired spins, though true metals can get that warning too. None was searched for.", "For a field along at least one axis, the Hall coefficient's sign depends on the scattering.", "In r²SCAN its bands' parts of the mean Hall coefficient for equal paths nearly cancel, so unequal scattering could change even its sign.", "In r²SCAN its ρλ differs 2.2-fold between directions, so a polycrystal's Hall coefficient can lie far from this mean.", "In LAK and HSE06 the Hall tensor's terms change sharply with energy, which our row of energies may not resolve, so at 295 K it may be 10% off or more."]}, "run_times": ["r²SCAN relaxation of the crystal, with a search for lower electronic states, in our DFT code (20 atoms): 273 s on 32 vCPUs (Intel Xeon).", "r²SCAN Fermi sheets at 295 K, with their orbits in a magnetic field, in our DFT code (20 atoms): 336 s on 16 vCPUs (Intel Xeon).", "r²SCAN Fermi sheets at 0 K, with their orbits in a magnetic field, in our DFT code, 2 runs (20 atoms): 62 to 134 s each on 16 vCPUs (AMD EPYC, Intel Xeon).", "PBEsol Fermi sheets at 295 K, with their orbits in a magnetic field, in our DFT code, in which at least one calculation stopped for want of memory: 96 s on 16 vCPUs (AMD EPYC).", "PBEsol Fermi sheets at 295 K, with their orbits in a magnetic field, in our DFT code (20 atoms): 58 s on 16 vCPUs (Intel Xeon).", "LAK Fermi sheets at 295 K, with their orbits in a magnetic field, in our DFT code, in which at least one calculation stopped for want of memory: 97 s on 16 vCPUs (AMD EPYC).", "LAK Fermi sheets at 295 K, with their orbits in a magnetic field, in our DFT code (20 atoms): 132 s on 16 vCPUs (Intel Xeon).", "HSE06 Fermi sheets at 295 K, with their orbits in a magnetic field, in our DFT code, in which at least one calculation stopped for want of memory: 309 s on 16 vCPUs (Intel Xeon).", "HSE06 Fermi sheets at 295 K, with their orbits in a magnetic field, in our DFT code (20 atoms): 62 s on 16 vCPUs (AMD EPYC).", "r²SCAN with spin–orbit coupling Fermi sheets at 295 K, with their orbits in a magnetic field, in our DFT code, in which at least one calculation stopped for want of memory: 452 s on 16 vCPUs (AMD EPYC).", "r²SCAN with spin–orbit coupling Fermi sheets at 295 K, with their orbits in a magnetic field, in our DFT code (20 atoms): 103 s on 16 vCPUs (AMD EPYC).", "PBEsol Fermi sheets at 295 K, for the sum over their triangles, in our DFT code (20 atoms): 315 s on 16 vCPUs (Intel Xeon).", "LAK Fermi sheets at 295 K, for the sum over their triangles, in our DFT code (20 atoms): 386 s on 16 vCPUs (Intel Xeon).", "HSE06 Fermi sheets at 295 K, for the sum over their triangles, in our DFT code (20 atoms): 1,047 s on 16 vCPUs (Intel Xeon).", "r²SCAN with spin–orbit coupling Fermi sheets at 295 K, for the sum over their triangles, in our DFT code (20 atoms): 2,819 s on 16 vCPUs (Intel Xeon)."]}